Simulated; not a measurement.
{"formula": "MgSi2", "space_group": "R-3m", "property": "optical response and colour of a metal", "method": {"name": "r²SCAN", "program": "dft", "known_error": "In our tests on 21 metals, its reflectance near 633 nm missed the measured one by 4 percentage points in the median, but by 19 to 28 in copper, TiN and AuAl₂, and in an earlier test by 38 in VN."}, "notes": ["The spectrum is that of independent particles, without local fields or spin–orbit coupling. The free electrons' damping isn't calculated, but taken as 0.1 eV. The transitions between bands are smeared by 0.1 eV, and their lifetimes, which would smooth peaks and dips, are left out.", "A reflectance is a flat surface's at normal incidence, and the colour is that of its mirror reflection in daylight. They and ε are means over polarisations. The film is free-standing and has that mean ε, and the sunlight is AM1.5G. The sphere is far smaller than the wavelength, and a value for a range is a mean over photon energy.", "The lowest plasmon is taken as the first energy at which ε₁ rises through zero with an ε₂ under 2, or under 5 if that zero is sharp. The strongest peak of energy loss can lie far higher. Over 8 eV ε₁ often grazes zero, so the plasmon can be many eV wide, and another zero could have counted. Its energy hasn't been tested against measurement."], "caution": "The crystal's structure or ground state is in some doubt; see the notes after the results.", "structure": {"cell": {"a": 3.733, "c": 14.282}, "sites": [["Mg", "3a", 0, 0, 0], ["Si", "6c", 0, 0, 0.2018]], "relaxed_in": "r²SCAN", "starting_structure": "a calculated one from the Alexandria database"}, "values": {"unscreened_plasma_energy_of_free_electrons_eV": 4.75, "least_unscreened_plasma_energy_over_polarisations_eV": 3.94, "polarisation_of_plasmon_and_onset": "along c", "lowest_plasmon_eV": 15.83, "interband_onset_eV": 0.79, "reflectance_percent": {"450 nm": 43, "550 nm": 41, "633 nm": 36, "650 nm": 36}, "permittivity_at_633_nm": {"ε1": 12, "ε2": 6.6}, "interband_ε2": {"0.5 eV": 0.18, "0.75 eV": 0.67, "1 eV": 1.6, "1.25 eV": 3.6, "1.5 eV": 6.1, "2 eV": 6.2, "3 eV": 23, "5 eV": 9.1}, "colour_CIELAB": {"L*": 70, "a*": -4, "b*": -6, "C*": 7}, "sunlight_absorbed_by_an_opaque_piece_percent": 55, "daylight_through_a_10_nm_film_percent": 35, "width_of_hyperbolic_range_eV": 0.28, "absorption_of_a_small_sphere_in_water_um2_per_um3": {"400 to 700 nm": 6.6, "700 to 1350 nm": 6.9}, "mean_interband_ε2_from_800_to_2500_nm": 2.4}, "ground_state": {"method": "r²SCAN", "program": "dft", "energy_above_hull_meV_per_atom": 133, "magnetic_order": "none"}, "notes_on_the_results": {"notes": ["The free electrons' plasma energy is 4.75 eV (3.9 across c and 6.1 along c). The plasmon is given for light polarised along c, where the crystal conducts best. That polarisation's ε₁ first rises through zero at 1.36 eV, but with an ε₂ of 5.8 that is too damped to count as a plasmon. The lowest zero that is sharp, or has little loss, is the plasmon at 15.83 eV. By axis, the lowest plasmons are: 0.91 eV across c and none under 8 eV (a zero at 1.36 eV is too damped) along c.", "Up to 8 eV, the mean ε₂ of the transitions between bands has a local peak of 34 at 3.7 eV. For light polarised along c, the ε₂ of the transitions between bands first reaches 1 at 0.79 eV. A clear window, in which it stays under 1 just above the plasmon, is looked for only where the plasmon lies under 5 eV.", "At 633 nm, depending on the polarisation, it reflects 38% across c and 32% along c, a contrast of 6 points.", "Between 0.5 and 5 eV, a small sphere of it in water absorbs with its most prominent peak at 0.85 eV, where its cross-section for each volume is 18 μm² per μm³ and ε is −3.1 + 3.3i for the polarisation that absorbs most. By 5 eV that cross-section has risen further, to 39. The sphere's plasmon needs ε₁ near −3.5 and a small ε₂.", "From 0.98 eV to 1.26 eV the crystal is hyperbolic: ε₁ is negative for one polarisation and positive for another, and in both larger in size than ε₂. The loss matters least at 1.20 eV, where ε is 8.6 + 4.8i across c and −8.0 + 4.2i along c. Its lower end is set by the positive ε₁, and just beyond it ε is 2.7 + 3.0i across c. Its upper end is set by the negative ε₁, and just beyond it ε is −4.3 + 4.4i along c.", "The remaining notes are on the crystal's structure and ground state.", "Learned potentials relaxed some other structures of this formula and put them higher, and DFT didn't calculate them, so one may still be lower."]}, "run_times": {"this_property": ["r²SCAN single point with independent-particle optics (3 atoms, 1,323 k-points, 18 empty bands): 8.8 min on 4 vCPUs (AMD EPYC)."]}}